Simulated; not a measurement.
{"formula": "Cs2ThCl8", "space_group": "C2/m", "property": "refractive index and optical absorption", "method": {"name": "r²SCAN+rVV10 by independent particles, moved to HSE06's gap, without excitons, local fields, phonons or spin–orbit coupling", "program": "dft", "known_error": "In our tests on 54 crystals with direct gaps over 1.2 eV, it missed the refractive index measured below the gap by 3% on average, while Abbe numbers were about a quarter too high, and absorption near the edge was often only half the measured."}, "notes": ["Local fields, which are strong in a molecule or a molecular ion, would lower the index most along its bonds, and can halve the birefringence.", "The onsets rest on HSE06's gap, which is too narrow in such halides, and leave out excitons, which lower a real edge and so take back part of that error. In our tests on five, that gap lay from 1.5 eV under the measured edge of absorption to 0.3 above it.", "Coordinates of k are in the reciprocal axes of the conventional cell.", "The remaining notes are on the crystal's structure and ground state.", "The gap of a halide in r²SCAN+rVV10 is typically 25 to 35% too narrow, by our tests."], "caution": "The crystal's structure or ground state is in some doubt; see the notes after the results.", "values": {"refractive_index_at_long_wavelengths": 1.71, "electronic_permittivity": 2.92, "refractive_index_at_589_nm": 1.74, "refractive_index_at_589_nm_by_polarisation": {"along b": 1.63, "at 14° from a": 1.66, "at 36° from c": 1.92}, "birefringence_at_long_wavelengths": 0.248, "birefringence_at_589_nm": 0.29, "abbe_number": 28, "onset_of_direct_absorption_at_1_per_μm_eV": 4.51, "onset_above_band_gap_eV": 0.11, "onset_of_direct_absorption_at_10_per_μm_eV": 4.67, "direct_absorption_at_589_nm_per_μm": 0, "efficiency_of_an_ideal_solar_cell_0.5_μm_thick_by_direct_absorption_percent": 0.0}, "structure": {"cell": {"a": 10.291, "b": 9.297, "c": 8.716, "beta": 112.5}, "sites": [["Cs", "4i", 0.2285, 0, 0.6305], ["Th", "2a", 0, 0, 0], ["Cl", "4i", 0.2701, 0, 0.0322], ["Cl", "4i", 0.4298, 0, 0.3782], ["Cl", "8j", 0.0561, 0.1916, 0.2499]], "relaxed_in": "r²SCAN+rVV10", "starting_structure": "a calculated one from the Alexandria database"}, "ground_state": {"method": "r²SCAN+rVV10", "program": "dft", "energy_above_hull_meV_per_atom": 67, "magnetic_order": "none"}, "notes_on_the_results": {"notes": ["Every transition is moved up by 1.15 eV, which makes the least direct gap 4.40 eV, as in HSE06. That is also its band gap.", "The transition across r²SCAN+rVV10's least direct gap, at the zone-boundary point k = (0, 0, 0.5), is forbidden or nearly so: its Kane energy 2|p|²/m is under 0.01 eV. The first transition at that point whose mean Kane energy is 1 eV or more lies 0.72 eV higher.", "Some polarisation reaches 1 per μm at 4.49 eV, and each has done so by 5.35 eV. But they don't all reach it at once until 6.28 eV.", "Up to 11 eV, the mean ε₂, smoothed by 0.1 eV, has 5 peaks, of which the lowest in energy and the most prominent are 3.8 at 5.1 eV, 3.8 at 7.9 eV, 2.4 at 8.7 eV and 3.9 at 9.5 eV.", "The remaining notes are on the crystal's structure and ground state.", "The crystal's relaxation moved far from the starting structure."]}, "run_times": {"this_property": ["HSE06 single point with band energies (11 atoms, 12 k-points, bands at 4 k-points): 7 s on 16 vCPUs (AMD EPYC).", "r²SCAN+rVV10 single point with independent-particle optics (11 atoms, 45 k-points, 121 bands, k·p interpolation between the k-points): 1.7 min on 4 vCPUs (Intel Xeon).", "r²SCAN+rVV10 single point with independent-particle optics (11 atoms, 45 k-points, 1 k-point for the optics, 39 empty bands): 61 s on 4 vCPUs (Intel Xeon).", "Together these used 13 vCPU-minutes."]}}